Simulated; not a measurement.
{"material": "amorphous Sc₀.₆Zr₀.₄O₁.₇ on GaN", "family": "amorphous insulators on GaN and silicon carbide", "design": {"channel": "GaN", "host": "Sc", "guest": "Zr", "share": 0.4, "nitrogen": 0}, "what": "one periodic stack of amorphous Sc₀.₆Zr₀.₄O₁.₇ and GaN(0001), with two interfaces", "formula": "Ga120Sc24Zr16H18N120O77", "method": "Quenched from the melt with the learned potential PET-MAD, and partly relaxed in r²SCAN with the channel's inner planes held. The barriers use this stack's line-up, HSE06 edges for the channel, and dielectric-dependent PBE0 edges for the vibrating glass. The channel is two mirrored halves, whose backs are capped with hydrogen and face each other across a gap.", "check_against_measurements": {"summary": "Barriers for holes were compared with 18 photoemission values from three groups, mostly of simple oxides on GaN. A change of insulator within one group's values was 0.63 eV off, against 1.03 eV for predicting no change, but among the metal oxides alone it was hardly better than predicting no change. Barriers for electrons failed the same check (1.6 eV off, no better than no change), and oxynitrides, the interface's own dipole and the other properties are unchecked.", "properties": {"barrier for holes": {"bar": "missed, with an error in a change of 0.63 eV, where 0.5 was allowed and predicting no change gives 1.03", "least_change_taken_as_resolved": "0.65 eV"}}, "failed": {"barrier for electrons": "an error in a change of 1.63 eV, against a bar of 0.50 and 1.60 for predicting no change"}}, "known_limit": "Against 12 measured cases on GaN and SiC, ten of this method's conduction edges were within about 0.8 eV, as often high as low. MgO's was about 3 eV too low, and that of an oxide of Al and Ti 1.5 eV too high. So a change in the barrier for electrons between insulators was no better than predicting none.", "caveats": ["By our own rule, a cell is partly crystallised if its cations' strongest Bragg peak is over half a perfect crystal's. Glassy ones have 0.15 to 0.4 of it, and some lie between.", "The hybrid's gaps of these glasses can miss those of real films by about 2 eV either way. Silica's is 9.9 eV against a measured 8.9 (Afanas'ev and Stesmans, 2000), and MgO's barriers on GaN are 2.3 eV for holes and 0.1 for electrons, against a measured 1.2 and 2.8 (Supardan and colleagues, 2019)."], "quench_ps": 13.8, "partly_crystallised": false, "strongest_bragg_peak_of_the_cations": 0.4, "barriers_ev": {"electrons": 1.111, "holes": 1.371}, "r2scan_gap_at_one_k_point_ev": 2.372, "largest_force_left_ev_angstrom": 0.061, "structure_from_learned_potential": {"lattice_angstrom": [[9.567, 5.524, 0.0], [-9.567, 5.524, 0.0], [0.0, 0.0, 44.329]], "sites_fractional": [["Ga", 0.9953, 0.4959, 0.6312], ["Ga", 0.1581, 0.8277, 0.6322], ["Ga", 0.9921, 0.9943, 0.6338], ["Ga", 0.1622, 0.3307, 0.6338], ["Ga", 0.3302, 0.664, 0.6328], ["Ga", 0.3275, 0.1625, 0.6331], ["Ga", 0.4955, 0.4956, 0.6345], ["Ga", 0.6632, 0.8321, 0.6344], ["Ga", 0.4879, 0.9922, 0.634], ["Ga", 0.6635, 0.3301, 0.6308], ["Ga", 0.8236, 0.6594, 0.6319], ["Ga", 0.8302, 0.1617, 0.6303], ["N", 0.1636, 0.6629, 0.6183], ["N", 0.3246, 0.9957, 0.618], ["N", 0.16, 0.1626, 0.6196], ["N", 0.3301, 0.4967, 0.6189], ["N", 0.4962, 0.831, 0.6192], ["N", 0.4959, 0.3309, 0.6185], ["N", 0.6586, 0.6639, 0.6189], ["N", 0.8276, 0.9939, 0.6178], ["N", 0.6592, 0.159, 0.6187], ["N", 0.83, 0.4966, 0.6174], ["N", 0.9915, 0.8282, 0.6183], ["N", 0.9975, 0.3299, 0.6176], ["Ga", 0.1668, 0.6665, 0.5743], ["Ga", 0.3325, 0.9997, 0.5744], ["Ga", 0.1656, 0.1661, 0.575], ["Ga", 0.3333, 0.4995, 0.5748], ["Ga", 0.5, 0.8333, 0.5749], ["Ga", 0.4991, 0.3335, 0.5745], ["Ga", 0.6651, 0.6665, 0.5748], ["Ga", 0.8326, 0.9984, 0.5742], ["Ga", 0.6652, 0.1651, 0.5744], ["Ga", 0.8332, 0.4999, 0.5737], ["Ga", 0.999, 0.833, 0.5745], ["Ga", 0.0005, 0.333, 0.5739], ["N", 0.0, 0.5, 0.5599], ["N", 0.1667, 0.8333, 0.5599], ["N", 0.0, 0.0, 0.5599], ["N", 0.1667, 0.3333, 0.5599], ["N", 0.3333, 0.6667, 0.5599], ["N", 0.3333, 0.1667, 0.5599], ["N", 0.5, 0.5, 0.5599], ["N", 0.6667, 0.8333, 0.5599], ["N", 0.5, 0.0, 0.5599], ["N", 0.6667, 0.3333, 0.5599], ["N", 0.8333, 0.6667, 0.5599], ["N", 0.8333, 0.1667, 0.5599], ["Ga", 0.0, 0.5, 0.5158], ["Ga", 0.1667, 0.8333, 0.5158], ["Ga", 0.0, 0.0, 0.5158], ["Ga", 0.1667, 0.3333, 0.5158], ["Ga", 0.3333, 0.6667, 0.5158], ["Ga", 0.3333, 0.1667, 0.5158], ["Ga", 0.5, 0.5, 0.5158], ["Ga", 0.6667, 0.8333, 0.5158], ["Ga", 0.5, 0.0, 0.5158], ["Ga", 0.6667, 0.3333, 0.5158], ["Ga", 0.8333, 0.6667, 0.5158], ["Ga", 0.8333, 0.1667, 0.5158], ["N", 0.1667, 0.6667, 0.5013], ["N", 0.3333, 1.0, 0.5013], ["N", 0.1667, 0.1667, 0.5013], ["N", 0.3333, 0.5, 0.5013], ["N", 0.5, 0.8333, 0.5013], ["N", 0.5, 0.3333, 0.5013], ["N", 0.6667, 0.6667, 0.5013], ["N", 0.8333, 1.0, 0.5013], ["N", 0.6667, 0.1667, 0.5013], ["N", 0.8333, 0.5, 0.5013], ["N", 0.0, 0.8333, 0.5013], ["N", 1.0, 0.3333, 0.5013], ["Ga", 0.1667, 0.6667, 0.4572], ["Ga", 0.3333, 1.0, 0.4572], ["Ga", 0.1667, 0.1667, 0.4572], ["Ga", 0.3333, 0.5, 0.4572], ["Ga", 0.5, 0.8333, 0.4572], ["Ga", 0.5, 0.3333, 0.4572], ["Ga", 0.6667, 0.6667, 0.4572], ["Ga", 0.8333, 1.0, 0.4572], ["Ga", 0.6667, 0.1667, 0.4572], ["Ga", 0.8333, 0.5, 0.4572], ["Ga", 0.0, 0.8333, 0.4572], ["Ga", 1.0, 0.3333, 0.4572], ["N", 0.0, 0.5, 0.4427], ["N", 0.1667, 0.8333, 0.4427], ["N", 0.0, 0.0, 0.4427], ["N", 0.1667, 0.3333, 0.4427], ["N", 0.3333, 0.6667, 0.4427], ["N", 0.3333, 0.1667, 0.4427], ["N", 0.5, 0.5, 0.4427], ["N", 0.6667, 0.8333, 0.4427], ["N", 0.5, 0.0, 0.4427], ["N", 0.6667, 0.3333, 0.4427], ["N", 0.8333, 0.6667, 0.4427], ["N", 0.8333, 0.1667, 0.4427], ["Ga", 0.0, 0.5, 0.3986], ["Ga", 0.1667, 0.8333, 0.3986], ["Ga", 0.0, 0.0, 0.3986], ["Ga", 0.1667, 0.3333, 0.3986], ["Ga", 0.3333, 0.6667, 0.3986], ["Ga", 0.3333, 0.1667, 0.3986], ["Ga", 0.5, 0.5, 0.3986], ["Ga", 0.6667, 0.8333, 0.3986], ["Ga", 0.5, 0.0, 0.3986], ["Ga", 0.6667, 0.3333, 0.3986], ["Ga", 0.8333, 0.6667, 0.3986], ["Ga", 0.8333, 0.1667, 0.3986], ["N", 0.1667, 0.6667, 0.3841], ["N", 0.3333, 1.0, 0.3841], ["N", 0.1667, 0.1667, 0.3841], ["N", 0.3333, 0.5, 0.3841], ["N", 0.5, 0.8333, 0.3841], ["N", 0.5, 0.3333, 0.3841], ["N", 0.6667, 0.6667, 0.3841], ["N", 0.8333, 1.0, 0.3841], ["N", 0.6667, 0.1667, 0.3841], ["N", 0.8333, 0.5, 0.3841], ["N", 0.0, 0.8333, 0.3841], ["N", 1.0, 0.3333, 0.3841], ["H", 0.3333, 1.0, 0.3611], ["H", 0.1667, 0.1667, 0.3611], ["H", 0.3333, 0.5, 0.3611], ["H", 0.5, 0.8333, 0.3611], ["H", 0.6667, 0.6667, 0.3611], ["H", 0.6667, 0.1667, 0.3611], ["H", 0.8333, 0.5, 0.3611], ["H", 0.0, 0.8333, 0.3611], ["H", 1.0, 0.3333, 0.3611], ["Ga", 0.0106, 0.5047, 0.9995], ["Ga", 0.1754, 0.8373, 0.9997], ["Ga", 0.0118, 0.0088, 0.9993], ["Ga", 0.1777, 0.3396, 0.0008], ["Ga", 0.345, 0.679, 0.0026], ["Ga", 0.3437, 0.1694, 0.0025], ["Ga", 0.5086, 0.5076, 0.9984], ["Ga", 0.6788, 0.841, 0.9986], ["Ga", 0.5099, 0.0072, 0.001], ["Ga", 0.6772, 0.3382, 0.9986], ["Ga", 0.8462, 0.6723, 0.9974], ["Ga", 0.8403, 0.1693, 0.9998], ["N", 0.1739, 0.6701, 0.0152], ["N", 0.3406, 0.0015, 0.0153], ["N", 0.1771, 0.173, 0.015], ["N", 0.3429, 0.5079, 0.0145], ["N", 0.5143, 0.8426, 0.0151], ["N", 0.5107, 0.3417, 0.0134], ["N", 0.6769, 0.6724, 0.0128], ["N", 0.8433, 0.0049, 0.0141], ["N", 0.6766, 0.1731, 0.0149], ["N", 0.8425, 0.505, 0.0135], ["N", 0.0085, 0.8403, 0.0134], ["N", 0.0085, 0.3363, 0.0138], ["Ga", 0.1669, 0.6668, 0.0588], ["Ga", 0.3339, 0.9994, 0.0589], ["Ga", 0.1673, 0.1671, 0.0588], ["Ga", 0.335, 0.5009, 0.0586], ["Ga", 0.5027, 0.8351, 0.0589], ["Ga", 0.5023, 0.3354, 0.0581], ["Ga", 0.6684, 0.6677, 0.0575], ["Ga", 0.8344, 0.0005, 0.0582], ["Ga", 0.6682, 0.1679, 0.0585], ["Ga", 0.8344, 0.5009, 0.0578], ["Ga", 0.0007, 0.834, 0.0578], ["Ga", 0.0009, 0.3337, 0.0582], ["N", 0.0, 0.5, 0.073], ["N", 0.1667, 0.8333, 0.073], ["N", 0.0, 0.0, 0.073], ["N", 0.1667, 0.3333, 0.073], ["N", 0.3333, 0.6667, 0.073], ["N", 0.3333, 0.1667, 0.073], ["N", 0.5, 0.5, 0.073], ["N", 0.6667, 0.8333, 0.073], ["N", 0.5, 0.0, 0.073], ["N", 0.6667, 0.3333, 0.073], ["N", 0.8333, 0.6667, 0.073], ["N", 0.8333, 0.1667, 0.073], ["Ga", 0.0, 0.5, 0.1172], ["Ga", 0.1667, 0.8333, 0.1172], ["Ga", 0.0, 0.0, 0.1172], ["Ga", 0.1667, 0.3333, 0.1172], ["Ga", 0.3333, 0.6667, 0.1172], ["Ga", 0.3333, 0.1667, 0.1172], ["Ga", 0.5, 0.5, 0.1172], ["Ga", 0.6667, 0.8333, 0.1172], ["Ga", 0.5, 0.0, 0.1172], ["Ga", 0.6667, 0.3333, 0.1172], ["Ga", 0.8333, 0.6667, 0.1172], ["Ga", 0.8333, 0.1667, 0.1172], ["N", 0.1667, 0.6667, 0.1316], ["N", 0.3333, 1.0, 0.1316], ["N", 0.1667, 0.1667, 0.1316], ["N", 0.3333, 0.5, 0.1316], ["N", 0.5, 0.8333, 0.1316], ["N", 0.5, 0.3333, 0.1316], ["N", 0.6667, 0.6667, 0.1316], ["N", 0.8333, 1.0, 0.1316], ["N", 0.6667, 0.1667, 0.1316], ["N", 0.8333, 0.5, 0.1316], ["N", 0.0, 0.8333, 0.1316], ["N", 1.0, 0.3333, 0.1316], ["Ga", 0.1667, 0.6667, 0.1758], ["Ga", 0.3333, 1.0, 0.1758], ["Ga", 0.1667, 0.1667, 0.1758], ["Ga", 0.3333, 0.5, 0.1758], ["Ga", 0.5, 0.8333, 0.1758], ["Ga", 0.5, 0.3333, 0.1758], ["Ga", 0.6667, 0.6667, 0.1758], ["Ga", 0.8333, 1.0, 0.1758], ["Ga", 0.6667, 0.1667, 0.1758], ["Ga", 0.8333, 0.5, 0.1758], ["Ga", 0.0, 0.8333, 0.1758], ["Ga", 1.0, 0.3333, 0.1758], ["N", 0.0, 0.5, 0.1902], ["N", 0.1667, 0.8333, 0.1902], ["N", 0.0, 0.0, 0.1902], ["N", 0.1667, 0.3333, 0.1902], ["N", 0.3333, 0.6667, 0.1902], ["N", 0.3333, 0.1667, 0.1902], ["N", 0.5, 0.5, 0.1902], ["N", 0.6667, 0.8333, 0.1902], ["N", 0.5, 0.0, 0.1902], ["N", 0.6667, 0.3333, 0.1902], ["N", 0.8333, 0.6667, 0.1902], ["N", 0.8333, 0.1667, 0.1902], ["Ga", 0.0, 0.5, 0.2344], ["Ga", 0.1667, 0.8333, 0.2344], ["Ga", 0.0, 0.0, 0.2344], ["Ga", 0.1667, 0.3333, 0.2344], ["Ga", 0.3333, 0.6667, 0.2344], ["Ga", 0.3333, 0.1667, 0.2344], ["Ga", 0.5, 0.5, 0.2344], ["Ga", 0.6667, 0.8333, 0.2344], ["Ga", 0.5, 0.0, 0.2344], ["Ga", 0.6667, 0.3333, 0.2344], ["Ga", 0.8333, 0.6667, 0.2344], ["Ga", 0.8333, 0.1667, 0.2344], ["N", 0.1667, 0.6667, 0.2488], ["N", 0.3333, 1.0, 0.2488], ["N", 0.1667, 0.1667, 0.2488], ["N", 0.3333, 0.5, 0.2488], ["N", 0.5, 0.8333, 0.2488], ["N", 0.5, 0.3333, 0.2488], ["N", 0.6667, 0.6667, 0.2488], ["N", 0.8333, 1.0, 0.2488], ["N", 0.6667, 0.1667, 0.2488], ["N", 0.8333, 0.5, 0.2488], ["N", 0.0, 0.8333, 0.2488], ["N", 1.0, 0.3333, 0.2488], ["H", 0.3333, 1.0, 0.2718], ["H", 0.1667, 0.1667, 0.2718], ["H", 0.3333, 0.5, 0.2718], ["H", 0.5, 0.8333, 0.2718], ["H", 0.6667, 0.6667, 0.2718], ["H", 0.6667, 0.1667, 0.2718], ["H", 0.8333, 0.5, 0.2718], ["H", 0.0, 0.8333, 0.2718], ["H", 1.0, 0.3333, 0.2718], ["Zr", 0.8594, 0.6769, 0.8131], ["O", 0.8787, 0.8609, 0.7883], ["O", 0.2262, 0.627, 0.9076], ["O", 0.4927, 0.4945, 0.6769], ["Sc", 0.7895, 0.2739, 0.7618], ["Sc", 0.5773, 0.2434, 0.8195], ["O", 0.5849, 0.4042, 0.8451], ["O", 0.6813, 0.3168, 0.9571], ["Zr", 0.3218, 0.622, 0.7663], ["O", 0.1776, 0.35, 0.6758], ["O", 0.1701, 0.8109, 0.9592], ["O", 0.7569, 0.2789, 0.8438], ["O", 0.3288, 0.6591, 0.6755], ["O", 0.231, 0.0177, 0.7834], ["Sc", 0.4514, 0.4017, 0.8794], ["O", 0.3647, 0.8289, 0.7798], ["O", 0.7011, 0.9482, 0.778], ["O", 0.8507, 0.8634, 0.7294], ["O", 0.7265, 0.3473, 0.7271], ["Sc", 0.5116, 0.1672, 0.9332], ["O", 0.9357, 0.2267, 0.9014], ["O", 0.8508, 0.6718, 0.9558], ["O", 0.653, 0.5301, 0.8976], ["O", 0.91, 0.5096, 0.906], ["O", 0.4631, 0.9845, 0.9013], ["O", 0.1957, 0.6724, 0.7289], ["O", 0.5927, 0.1557, 0.7796], ["Sc", 0.8325, 0.3057, 0.6963], ["O", 0.9892, 0.4695, 0.6729], ["Sc", 0.9638, 0.4279, 0.8186], ["Zr", 0.3443, 0.5496, 0.9351], ["O", 0.0348, 0.0542, 0.9579], ["O", 0.7062, 0.9676, 0.8448], ["O", 0.5093, 0.5358, 0.9559], ["Zr", 0.6458, 0.0892, 0.8709], ["O", 0.2293, 0.193, 0.7403], ["O", 0.843, 0.1567, 0.6719], ["Sc", 0.8536, 0.3344, 0.9338], ["O", 0.2936, 0.3072, 0.846], ["O", 0.6724, 0.5889, 0.7931], ["O", 0.6974, 0.8594, 0.9558], ["O", 0.1112, 0.8285, 0.8958], ["O", 0.04, 0.7332, 0.7897], ["Zr", 0.8291, 0.0107, 0.703], ["Sc", 0.5278, 0.8764, 0.9334], ["Sc", 0.5024, 0.1677, 0.6952], ["O", 0.9035, 0.5602, 0.8424], ["O", 0.9889, 0.3867, 0.7318], ["Sc", 0.2681, 0.861, 0.7056], ["O", 0.1221, 0.8991, 0.7264], ["O", 0.7979, 0.6347, 0.673], ["O", 0.0668, 0.1298, 0.7895], ["O", 0.5181, 0.0172, 0.9596], ["O", 0.6726, 0.3256, 0.6728], ["O", 0.2181, 0.3558, 0.9588], ["Sc", 0.0052, 0.9123, 0.8747], ["O", 0.6149, 0.6143, 0.7294], ["Zr", 0.6837, 0.7548, 0.7648], ["Zr", 0.1584, 0.5054, 0.699], ["Sc", 0.3181, 0.3157, 0.7025], ["O", 0.4969, 0.6644, 0.7895], ["Zr", 0.0815, 0.6746, 0.9279], ["O", 0.4876, 0.3182, 0.7224], ["O", 0.9597, 0.9687, 0.6751], ["O", 0.3912, 0.2252, 0.905], ["O", 0.6823, 0.2539, 0.9005], ["O", 0.8485, 0.4525, 0.785], ["O", 0.2833, 0.7713, 0.8462], ["O", 0.4191, 0.0322, 0.7316], ["O", 0.3739, 0.7074, 0.9609], ["Sc", 0.0062, 0.5911, 0.7555], ["Sc", 0.5058, 0.6693, 0.699], ["O", 0.1139, 0.4375, 0.8507], ["Zr", 0.4587, 0.479, 0.812], ["Sc", 0.0954, 0.2973, 0.7645], ["Sc", 0.7003, 0.6708, 0.9336], ["O", 0.3505, 0.16, 0.9608], ["O", 0.2851, 0.4245, 0.7869], ["Sc", 0.2086, 0.1352, 0.819], ["O", 0.4448, 0.9833, 0.6746], ["O", 0.0136, 0.0917, 0.8457], ["Sc", 0.2906, 0.6133, 0.8652], ["O", 0.9169, 0.2457, 0.7935], ["O", 0.6896, 0.9745, 0.9027], ["Zr", 0.2295, 0.2016, 0.9344], ["O", 0.8296, 0.8471, 0.9038], ["O", 0.6578, 0.8373, 0.677], ["O", 0.4671, 0.5902, 0.8513], ["O", 0.4805, 0.0728, 0.8448], ["Zr", 0.0963, 0.265, 0.8721], ["O", 0.0787, 0.0951, 0.9019], ["O", 0.176, 0.9606, 0.8424], ["Zr", 0.5461, 0.9683, 0.7569], ["Sc", 0.8616, 0.0358, 0.8099], ["Zr", 0.0489, 0.9968, 0.7535], ["Sc", 0.3901, 0.1765, 0.7581], ["Zr", 0.7598, 0.4456, 0.8754], ["O", 0.8808, 0.6238, 0.7271], ["Sc", 0.6713, 0.7988, 0.8718], ["O", 0.2711, 0.3857, 0.9015], ["O", 0.9801, 0.1287, 0.7338], ["O", 0.8463, 0.1673, 0.9576], ["Zr", 0.8787, 0.04, 0.928], ["O", 0.1255, 0.5336, 0.7844], ["O", 0.0138, 0.4974, 0.9576], ["Sc", 0.2302, 0.8556, 0.8062], ["O", 0.5036, 0.6931, 0.9068], ["O", 0.3414, 0.1777, 0.6747], ["O", 0.1259, 0.8027, 0.673], ["O", 0.7141, 0.101, 0.7259], ["Sc", 0.2997, 0.9257, 0.8727], ["O", 0.4288, 0.2783, 0.7979], ["O", 0.832, 0.7795, 0.8479], ["Sc", 0.9581, 0.7946, 0.6972], ["O", 0.2977, 0.4897, 0.728], ["O", 0.5093, 0.7827, 0.7363], ["Zr", 0.6865, 0.4973, 0.7083]]}, "structure_after_r2scan": {"lattice_angstrom": [[9.567, 5.524, 0.0], [-9.567, 5.524, 0.0], [0.0, 0.0, 44.329]], "sites_fractional": [["Ga", 0.9938, 0.4954, 0.6313], ["Ga", 0.1564, 0.8272, 0.6324], ["Ga", 0.9908, 0.9939, 0.6341], ["Ga", 0.1609, 0.3302, 0.6338], ["Ga", 0.3284, 0.6633, 0.6329], ["Ga", 0.3262, 0.1621, 0.6334], ["Ga", 0.4939, 0.4952, 0.6345], ["Ga", 0.6616, 0.8317, 0.6344], ["Ga", 0.4863, 0.9919, 0.6344], ["Ga", 0.6619, 0.3298, 0.6309], ["Ga", 0.8218, 0.6589, 0.632], ["Ga", 0.8288, 0.1615, 0.6306], ["N", 0.162, 0.6626, 0.6184], ["N", 0.3231, 0.9953, 0.6183], ["N", 0.1588, 0.1621, 0.6198], ["N", 0.3287, 0.4963, 0.619], ["N", 0.4946, 0.8307, 0.6194], ["N", 0.4943, 0.3304, 0.6186], ["N", 0.6572, 0.6635, 0.6189], ["N", 0.8266, 0.994, 0.618], ["N", 0.6578, 0.1589, 0.6188], ["N", 0.8286, 0.4963, 0.6175], ["N", 0.9899, 0.8277, 0.6185], ["N", 0.9962, 0.3295, 0.6177], ["Ga", 0.1667, 0.6665, 0.5744], ["Ga", 0.3323, 0.9997, 0.5746], ["Ga", 0.1655, 0.166, 0.5751], ["Ga", 0.3331, 0.4995, 0.5749], ["Ga", 0.4998, 0.8334, 0.575], ["Ga", 0.4989, 0.3335, 0.5746], ["Ga", 0.6649, 0.6665, 0.5748], ["Ga", 0.8325, 0.9984, 0.5743], ["Ga", 0.665, 0.165, 0.5745], ["Ga", 0.8331, 0.5, 0.5738], ["Ga", 0.9988, 0.833, 0.5746], ["Ga", 0.0004, 0.333, 0.574], ["N", 0.0, 0.5, 0.5599], ["N", 0.1667, 0.8333, 0.5599], ["N", 0.0, 0.0, 0.5599], ["N", 0.1667, 0.3333, 0.5599], ["N", 0.3333, 0.6667, 0.5599], ["N", 0.3333, 0.1667, 0.5599], ["N", 0.5, 0.5, 0.5599], ["N", 0.6667, 0.8333, 0.5599], ["N", 0.5, 0.0, 0.5599], ["N", 0.6667, 0.3333, 0.5599], ["N", 0.8333, 0.6667, 0.5599], ["N", 0.8333, 0.1667, 0.5599], ["Ga", 0.0, 0.5, 0.5158], ["Ga", 0.1667, 0.8333, 0.5158], ["Ga", 0.0, 0.0, 0.5158], ["Ga", 0.1667, 0.3333, 0.5158], ["Ga", 0.3333, 0.6667, 0.5158], ["Ga", 0.3333, 0.1667, 0.5158], ["Ga", 0.5, 0.5, 0.5158], ["Ga", 0.6667, 0.8333, 0.5158], ["Ga", 0.5, 0.0, 0.5158], ["Ga", 0.6667, 0.3333, 0.5158], ["Ga", 0.8333, 0.6667, 0.5158], ["Ga", 0.8333, 0.1667, 0.5158], ["N", 0.1667, 0.6667, 0.5013], ["N", 0.3333, 1.0, 0.5013], ["N", 0.1667, 0.1667, 0.5013], ["N", 0.3333, 0.5, 0.5013], ["N", 0.5, 0.8333, 0.5013], ["N", 0.5, 0.3333, 0.5013], ["N", 0.6667, 0.6667, 0.5013], ["N", 0.8333, 1.0, 0.5013], ["N", 0.6667, 0.1667, 0.5013], ["N", 0.8333, 0.5, 0.5013], ["N", 0.0, 0.8333, 0.5013], ["N", 1.0, 0.3333, 0.5013], ["Ga", 0.1667, 0.6667, 0.4572], ["Ga", 0.3333, 1.0, 0.4572], ["Ga", 0.1667, 0.1667, 0.4572], ["Ga", 0.3333, 0.5, 0.4572], ["Ga", 0.5, 0.8333, 0.4572], ["Ga", 0.5, 0.3333, 0.4572], ["Ga", 0.6667, 0.6667, 0.4572], ["Ga", 0.8333, 1.0, 0.4572], ["Ga", 0.6667, 0.1667, 0.4572], ["Ga", 0.8333, 0.5, 0.4572], ["Ga", 0.0, 0.8333, 0.4572], ["Ga", 1.0, 0.3333, 0.4572], ["N", 0.0, 0.5, 0.4427], ["N", 0.1667, 0.8333, 0.4427], ["N", 0.0, 0.0, 0.4427], ["N", 0.1667, 0.3333, 0.4427], ["N", 0.3333, 0.6667, 0.4427], ["N", 0.3333, 0.1667, 0.4427], ["N", 0.5, 0.5, 0.4427], ["N", 0.6667, 0.8333, 0.4427], ["N", 0.5, 0.0, 0.4427], ["N", 0.6667, 0.3333, 0.4427], ["N", 0.8333, 0.6667, 0.4427], ["N", 0.8333, 0.1667, 0.4427], ["Ga", 0.0, 0.5, 0.3986], ["Ga", 0.1667, 0.8333, 0.3986], ["Ga", 0.0, 0.0, 0.3986], ["Ga", 0.1667, 0.3333, 0.3986], ["Ga", 0.3333, 0.6667, 0.3986], ["Ga", 0.3333, 0.1667, 0.3986], ["Ga", 0.5, 0.5, 0.3986], ["Ga", 0.6667, 0.8333, 0.3986], ["Ga", 0.5, 0.0, 0.3986], ["Ga", 0.6667, 0.3333, 0.3986], ["Ga", 0.8333, 0.6667, 0.3986], ["Ga", 0.8333, 0.1667, 0.3986], ["N", 0.1667, 0.6667, 0.3841], ["N", 0.3333, 1.0, 0.3841], ["N", 0.1667, 0.1667, 0.3841], ["N", 0.3333, 0.5, 0.3841], ["N", 0.5, 0.8333, 0.3841], ["N", 0.5, 0.3333, 0.3841], ["N", 0.6667, 0.6667, 0.3841], ["N", 0.8333, 1.0, 0.3841], ["N", 0.6667, 0.1667, 0.3841], ["N", 0.8333, 0.5, 0.3841], ["N", 0.0, 0.8333, 0.3841], ["N", 1.0, 0.3333, 0.3841], ["H", 0.3333, 1.0, 0.3611], ["H", 0.1667, 0.1667, 0.3611], ["H", 0.3333, 0.5, 0.3611], ["H", 0.5, 0.8333, 0.3611], ["H", 0.6667, 0.6667, 0.3611], ["H", 0.6667, 0.1667, 0.3611], ["H", 0.8333, 0.5, 0.3611], ["H", 0.0, 0.8333, 0.3611], ["H", 1.0, 0.3333, 0.3611], ["Ga", 0.0074, 0.5036, 0.9995], ["Ga", 0.1715, 0.8354, 0.9995], ["Ga", 0.0085, 0.0076, 0.9995], ["Ga", 0.175, 0.3383, 0.0011], ["Ga", 0.3418, 0.6774, 0.0026], ["Ga", 0.3405, 0.1678, 0.0026], ["Ga", 0.5057, 0.5066, 0.9989], ["Ga", 0.676, 0.8403, 0.9987], ["Ga", 0.5071, 0.006, 0.001], ["Ga", 0.6742, 0.3367, 0.9988], ["Ga", 0.8418, 0.6708, 0.9979], ["Ga", 0.8375, 0.1684, 0.9999], ["N", 0.1711, 0.669, 0.0151], ["N", 0.3377, 0.9999, 0.0153], ["N", 0.1745, 0.1718, 0.0151], ["N", 0.3403, 0.507, 0.0147], ["N", 0.5114, 0.8413, 0.015], ["N", 0.5077, 0.3402, 0.0135], ["N", 0.6736, 0.6718, 0.0132], ["N", 0.8407, 0.0042, 0.0143], ["N", 0.6738, 0.1718, 0.015], ["N", 0.8398, 0.5037, 0.0136], ["N", 0.0056, 0.8392, 0.0135], ["N", 0.0061, 0.3355, 0.0139], ["Ga", 0.1666, 0.6667, 0.0587], ["Ga", 0.3335, 0.9991, 0.0589], ["Ga", 0.167, 0.1669, 0.0589], ["Ga", 0.3346, 0.5008, 0.0587], ["Ga", 0.5024, 0.835, 0.0588], ["Ga", 0.502, 0.3352, 0.0581], ["Ga", 0.668, 0.6677, 0.0576], ["Ga", 0.8341, 0.0004, 0.0582], ["Ga", 0.6678, 0.1677, 0.0586], ["Ga", 0.8341, 0.5007, 0.0578], ["Ga", 0.0004, 0.834, 0.0578], ["Ga", 0.0005, 0.3337, 0.0582], ["N", 0.0, 0.5, 0.073], ["N", 0.1667, 0.8333, 0.073], ["N", 0.0, 0.0, 0.073], ["N", 0.1667, 0.3333, 0.073], ["N", 0.3333, 0.6667, 0.073], ["N", 0.3333, 0.1667, 0.073], ["N", 0.5, 0.5, 0.073], ["N", 0.6667, 0.8333, 0.073], ["N", 0.5, 0.0, 0.073], ["N", 0.6667, 0.3333, 0.073], ["N", 0.8333, 0.6667, 0.073], ["N", 0.8333, 0.1667, 0.073], ["Ga", 0.0, 0.5, 0.1172], ["Ga", 0.1667, 0.8333, 0.1172], ["Ga", 0.0, 0.0, 0.1172], ["Ga", 0.1667, 0.3333, 0.1172], ["Ga", 0.3333, 0.6667, 0.1172], ["Ga", 0.3333, 0.1667, 0.1172], ["Ga", 0.5, 0.5, 0.1172], ["Ga", 0.6667, 0.8333, 0.1172], ["Ga", 0.5, 0.0, 0.1172], ["Ga", 0.6667, 0.3333, 0.1172], ["Ga", 0.8333, 0.6667, 0.1172], ["Ga", 0.8333, 0.1667, 0.1172], ["N", 0.1667, 0.6667, 0.1316], ["N", 0.3333, 1.0, 0.1316], ["N", 0.1667, 0.1667, 0.1316], ["N", 0.3333, 0.5, 0.1316], ["N", 0.5, 0.8333, 0.1316], ["N", 0.5, 0.3333, 0.1316], ["N", 0.6667, 0.6667, 0.1316], ["N", 0.8333, 1.0, 0.1316], ["N", 0.6667, 0.1667, 0.1316], ["N", 0.8333, 0.5, 0.1316], ["N", 0.0, 0.8333, 0.1316], ["N", 1.0, 0.3333, 0.1316], ["Ga", 0.1667, 0.6667, 0.1758], ["Ga", 0.3333, 1.0, 0.1758], ["Ga", 0.1667, 0.1667, 0.1758], ["Ga", 0.3333, 0.5, 0.1758], ["Ga", 0.5, 0.8333, 0.1758], ["Ga", 0.5, 0.3333, 0.1758], ["Ga", 0.6667, 0.6667, 0.1758], ["Ga", 0.8333, 1.0, 0.1758], ["Ga", 0.6667, 0.1667, 0.1758], ["Ga", 0.8333, 0.5, 0.1758], ["Ga", 0.0, 0.8333, 0.1758], ["Ga", 1.0, 0.3333, 0.1758], ["N", 0.0, 0.5, 0.1902], ["N", 0.1667, 0.8333, 0.1902], ["N", 0.0, 0.0, 0.1902], ["N", 0.1667, 0.3333, 0.1902], ["N", 0.3333, 0.6667, 0.1902], ["N", 0.3333, 0.1667, 0.1902], ["N", 0.5, 0.5, 0.1902], ["N", 0.6667, 0.8333, 0.1902], ["N", 0.5, 0.0, 0.1902], ["N", 0.6667, 0.3333, 0.1902], ["N", 0.8333, 0.6667, 0.1902], ["N", 0.8333, 0.1667, 0.1902], ["Ga", 0.0, 0.5, 0.2344], ["Ga", 0.1667, 0.8333, 0.2344], ["Ga", 0.0, 0.0, 0.2344], ["Ga", 0.1667, 0.3333, 0.2344], ["Ga", 0.3333, 0.6667, 0.2344], ["Ga", 0.3333, 0.1667, 0.2344], ["Ga", 0.5, 0.5, 0.2344], ["Ga", 0.6667, 0.8333, 0.2344], ["Ga", 0.5, 0.0, 0.2344], ["Ga", 0.6667, 0.3333, 0.2344], ["Ga", 0.8333, 0.6667, 0.2344], ["Ga", 0.8333, 0.1667, 0.2344], ["N", 0.1667, 0.6667, 0.2488], ["N", 0.3333, 1.0, 0.2488], ["N", 0.1667, 0.1667, 0.2488], ["N", 0.3333, 0.5, 0.2488], ["N", 0.5, 0.8333, 0.2488], ["N", 0.5, 0.3333, 0.2488], ["N", 0.6667, 0.6667, 0.2488], ["N", 0.8333, 1.0, 0.2488], ["N", 0.6667, 0.1667, 0.2488], ["N", 0.8333, 0.5, 0.2488], ["N", 0.0, 0.8333, 0.2488], ["N", 1.0, 0.3333, 0.2488], ["H", 0.3333, 1.0, 0.2718], ["H", 0.1667, 0.1667, 0.2718], ["H", 0.3333, 0.5, 0.2718], ["H", 0.5, 0.8333, 0.2718], ["H", 0.6667, 0.6667, 0.2718], ["H", 0.6667, 0.1667, 0.2718], ["H", 0.8333, 0.5, 0.2718], ["H", 0.0, 0.8333, 0.2718], ["H", 1.0, 0.3333, 0.2718], ["Zr", 0.8525, 0.6738, 0.8129], ["O", 0.8732, 0.8575, 0.7882], ["O", 0.2279, 0.6302, 0.9074], ["O", 0.4896, 0.4937, 0.6771], ["Sc", 0.7812, 0.2701, 0.7615], ["Sc", 0.5707, 0.2406, 0.8197], ["O", 0.5768, 0.4004, 0.8456], ["O", 0.676, 0.3132, 0.9574], ["Zr", 0.3158, 0.619, 0.7662], ["O", 0.1736, 0.3481, 0.6759], ["O", 0.1629, 0.8072, 0.9592], ["O", 0.7503, 0.2762, 0.844], ["O", 0.3244, 0.6569, 0.6755], ["O", 0.2233, 0.0151, 0.7836], ["Sc", 0.4445, 0.3999, 0.8795], ["O", 0.3581, 0.8249, 0.7799], ["O", 0.6945, 0.9448, 0.7783], ["O", 0.8456, 0.8625, 0.7294], ["O", 0.7171, 0.342, 0.7269], ["Sc", 0.5057, 0.1642, 0.9333], ["O", 0.9268, 0.2212, 0.9012], ["O", 0.84, 0.6683, 0.9565], ["O", 0.6461, 0.5257, 0.898], ["O", 0.9055, 0.5075, 0.9059], ["O", 0.457, 0.9812, 0.9015], ["O", 0.1907, 0.6698, 0.7288], ["O", 0.5853, 0.1516, 0.7799], ["Sc", 0.8285, 0.3066, 0.6963], ["O", 0.9864, 0.4697, 0.673], ["Sc", 0.9542, 0.4237, 0.8187], ["Zr", 0.3414, 0.5462, 0.9352], ["O", 0.0286, 0.0514, 0.9582], ["O", 0.7036, 0.9671, 0.8452], ["O", 0.5047, 0.5342, 0.9568], ["Zr", 0.6407, 0.0874, 0.871], ["O", 0.2241, 0.1886, 0.7401], ["O", 0.8381, 0.1566, 0.6722], ["Sc", 0.8483, 0.332, 0.9337], ["O", 0.2851, 0.3041, 0.8465], ["O", 0.6651, 0.5857, 0.7933], ["O", 0.6929, 0.8591, 0.9561], ["O", 0.1065, 0.827, 0.896], ["O", 0.0345, 0.7269, 0.7904], ["Zr", 0.8254, 0.0106, 0.703], ["Sc", 0.5201, 0.8723, 0.9332], ["Sc", 0.4999, 0.1668, 0.6959], ["O", 0.8935, 0.5554, 0.8424], ["O", 0.9816, 0.386, 0.7318], ["Sc", 0.2632, 0.8597, 0.7058], ["O", 0.1157, 0.8939, 0.7271], ["O", 0.7943, 0.6344, 0.6731], ["O", 0.0603, 0.1287, 0.7894], ["O", 0.5134, 0.0141, 0.9596], ["O", 0.6682, 0.3253, 0.6728], ["O", 0.2155, 0.3535, 0.9593], ["Sc", 0.9994, 0.9098, 0.8747], ["O", 0.61, 0.6135, 0.7293], ["Zr", 0.6776, 0.752, 0.7649], ["Zr", 0.1542, 0.5036, 0.699], ["Sc", 0.3128, 0.3129, 0.7027], ["O", 0.4905, 0.6621, 0.7895], ["Zr", 0.0791, 0.6719, 0.9274], ["O", 0.4823, 0.3169, 0.7228], ["O", 0.957, 0.9681, 0.6753], ["O", 0.3847, 0.2238, 0.9053], ["O", 0.6761, 0.251, 0.9009], ["O", 0.841, 0.4488, 0.7846], ["O", 0.2732, 0.7675, 0.8459], ["O", 0.4129, 0.0296, 0.7319], ["O", 0.3668, 0.7028, 0.961], ["Sc", 0.0007, 0.5884, 0.7552], ["Sc", 0.5021, 0.6688, 0.6988], ["O", 0.1019, 0.4316, 0.8511], ["Zr", 0.4517, 0.4767, 0.8122], ["Sc", 0.0878, 0.2973, 0.7649], ["Sc", 0.6922, 0.6684, 0.9335], ["O", 0.3444, 0.1565, 0.961], ["O", 0.2785, 0.4218, 0.7873], ["Sc", 0.2021, 0.1336, 0.819], ["O", 0.4425, 0.9829, 0.675], ["O", 0.0072, 0.0878, 0.8457], ["Sc", 0.2791, 0.608, 0.8643], ["O", 0.908, 0.2417, 0.7936], ["O", 0.6823, 0.971, 0.903], ["Zr", 0.2228, 0.1978, 0.9345], ["O", 0.8244, 0.8456, 0.9039], ["O", 0.6546, 0.8362, 0.677], ["O", 0.4562, 0.5857, 0.8515], ["O", 0.4749, 0.0704, 0.8453], ["Zr", 0.0894, 0.2604, 0.8722], ["O", 0.0724, 0.0918, 0.902], ["O", 0.1712, 0.9599, 0.8427], ["Zr", 0.5397, 0.9643, 0.757], ["Sc", 0.8557, 0.0343, 0.8097], ["Zr", 0.043, 0.9954, 0.7535], ["Sc", 0.3841, 0.1738, 0.7583], ["Zr", 0.7523, 0.4419, 0.8758], ["O", 0.8739, 0.62, 0.7272], ["Sc", 0.6675, 0.7976, 0.8721], ["O", 0.2633, 0.3831, 0.9019], ["O", 0.9752, 0.1288, 0.7339], ["O", 0.8419, 0.1664, 0.9579], ["Zr", 0.8714, 0.037, 0.9282], ["O", 0.1177, 0.526, 0.784], ["O", 0.0095, 0.4952, 0.9576], ["Sc", 0.2243, 0.8537, 0.8062], ["O", 0.5066, 0.6891, 0.9082], ["O", 0.3387, 0.1768, 0.675], ["O", 0.1221, 0.8022, 0.6732], ["O", 0.7082, 0.0976, 0.7262], ["Sc", 0.2939, 0.923, 0.8727], ["O", 0.4202, 0.2745, 0.7985], ["O", 0.825, 0.7753, 0.8482], ["Sc", 0.9535, 0.7932, 0.6973], ["O", 0.2909, 0.4854, 0.7282], ["O", 0.5026, 0.7795, 0.7363], ["Zr", 0.68, 0.4956, 0.708]]}, "definitions": "The barrier for holes is the channel's valence edge less the insulator's, and that for electrons is the insulator's conduction edge less the channel's. By our own rule, the glass's valence edge passes over one filled level for every 20 anions, which in oxides usually puts it 0.2 to 0.7 eV under the highest, and with nitrogen can put it further. Its conduction edge passes over up to as many empty levels that are spread over fewer than ten atoms.", "run_times": ["r²SCAN and HSE06 on the channel's crystal (4 atoms): 11 s on 16 vCPUs (Intel Xeon).", "melt, quench and vibrations of the glass with PET-MAD, 6 runs (108 atoms): 1,836 to 2,384 s each on 4 vCPUs (AMD EPYC).", "r²SCAN relaxation of the glass in the DFT code, 6 runs (108 atoms): 117 to 609 s each on 16 vCPUs (AMD EPYC, Intel Xeon).", "levels of the glass in the DFT code, once with HSE06 and twice with dielectric-dependent PBE0, 6 runs (108 atoms): 247 to 283 s each on 16 vCPUs (AMD EPYC).", "melt and quench of the insulator on the channel with PET-MAD, 10 runs (285 atoms): 759 to 3,774 s each on 16 vCPUs (AMD EPYC, Intel Xeon).", "r²SCAN relaxation of the stack in the DFT code, 10 runs (375 atoms): 328 to 643 s each on 16 vCPUs (AMD EPYC, Intel Xeon)."]}